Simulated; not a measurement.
{"formula": "BaAuGa2Ge", "space_group": "I-4m2", "property": "orbital make-up of the electronic states", "method": {"name": "r²SCAN, with Löwdin's projections of the states", "program": "our DFT code", "known_error": "In our tests on 61 crystals, our DFT code and VASP agreed within 0.05 eV on a centre and 1 point on a share nine times in ten, but another choice of orbitals often changes a share by 10 to 60% of itself, and typically moves a centre by 0.1 eV, or by 0.3 for an early metal's d and 0.7 for a metal's p."}, "notes": ["Our DFT code projects the states on free atoms' orbitals, made orthogonal by Löwdin's method, and our own script averages over energy, so counts and shares are approximate.", "A shell's centre is the mean energy of the middle 80% of its filled states, over all its element's atoms, and its marks are the means around their 10% and 90% points. Its count includes its share of the bonds, so a formally empty shell has one too.", "Energies are from the Fermi level, and states are counted down to −12 eV, or −17 for Ba 5p, Ga 4s, Ga 4p, Ge 4s and Ge 4p. A shell may have gaps between its marks, so its centre is a mean and needn't be a level. Weight in a distant band can pull a mark far out, and the centre too.", "Densities of states are of both spins, and are converged to about 5%, except beside narrow peaks and in dips. Those at the Fermi level are averaged over about 0.1 eV, so beside a steep edge they take in its tail.", "The rest of the states lies in shells that aren't named, such as most elements' outer s, or in no orbital, as between the atoms. Most metals' empty p shells aren't projected on, so their neighbours' counts and shares take in part of that weight.", "The empty d shell of Ba is projected on for the shares, and not for the counts.", "The d shell of Ba is wide enough to take in part of the neighbours' states, so its weight at the Fermi level can be too high.", "These states are calculated without spin–orbit coupling, which would split Au 5d and Ba 5p."], "values": {"filled_shells": {"Ba 5p": {"electrons_per_atom": 5.9, "centre_eV": -13.55, "lower_mark_eV": -13.7, "upper_mark_eV": -12.4}, "Au 5d": {"electrons_per_atom": 9.6, "centre_eV": -4.71, "lower_mark_eV": -5.7, "upper_mark_eV": -3.5}, "Ga 4s": {"electrons_per_atom": 1.3, "centre_eV": -6.39, "lower_mark_eV": -9.6, "upper_mark_eV": -1.9}, "Ga 4p": {"electrons_per_atom": 2.4, "centre_eV": -3.19, "lower_mark_eV": -9.0, "upper_mark_eV": -0.4}, "Ge 4s": {"electrons_per_atom": 1.5, "centre_eV": -8.15, "lower_mark_eV": -10.4, "upper_mark_eV": -2.7}, "Ge 4p": {"electrons_per_atom": 2.9, "centre_eV": -3.21, "lower_mark_eV": -7.7, "upper_mark_eV": -0.7}}, "states_at_the_fermi_level_per_eV_per_atom": 0.34, "mean_states_per_eV_per_atom_in_ranges_from_the_fermi_level": {"−1.5 to 0 eV": 0.4, "−0.3 to 0 eV": 0.41, "0 to 0.3 eV": 0.35, "0 to 1.5 eV": 0.29}, "shares_at_the_fermi_level_percent": {"Ga 4p": 40, "Ba 5d": 26, "Ge 4p": 13, "Au 5d": 5, "Ga 4s": 4, "Ge 4s": 2, "the rest": 10}, "states_at_the_fermi_level_per_eV_per_atom_of_its_element": {"Ba 5d": 0.45, "Au 5d": 0.08, "Ga 4s": 0.036, "Ga 4p": 0.34, "Ge 4s": 0.037, "Ge 4p": 0.22}}, "structure": {"cell": {"a": 4.625, "c": 10.671}, "sites": [["Ba", "2a", 0, 0, 0], ["Au", "2c", 0, 0.5, 0.25], ["Ga", "4e", 0, 0, 0.3758], ["Ge", "2d", 0, 0.5, 0.75]], "relaxed_in": "r²SCAN", "starting_structure": "a calculated one from the Alexandria database"}, "ground_state": {"method": "r²SCAN", "program": "our DFT code", "energy_above_hull_meV_per_atom": 75, "magnetic_order": "none"}, "notes_on_the_results": {"notes": ["Within 1.5 eV of the Fermi level the density of states, per eV and atom and averaged over about 0.1 eV, is highest (0.80) at −0.45 eV. It stays above half of that from −0.62 to −0.12 eV. Within 1.5 eV of the Fermi level it is lowest (0.24) at +1.25 eV.", "The remaining notes are on the crystal's structure and ground state.", "The crystal lies 75 meV per atom above another structure of this formula, one built by analogy with a form of BaAuIn₂Ge, in space group I4mm."]}, "run_times": {"this_property": ["Our DFT code, r²SCAN single point with density of states, 2 runs (5 atoms, 9×9×9 k-mesh, 16×16×16 k-mesh for the density of states): 73 to 74 s each on 4 vCPUs (Intel Xeon).", "Of these, the runs added for the analysis of the shells (methods run: r²SCAN) used 4.9 vCPU-minutes.", "Of these, the runs added for the analysis of the Fermi level (methods run: r²SCAN) used 4.9 vCPU-minutes.", "A calculation may also rest on runs that weren't added for it."]}}